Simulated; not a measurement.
{"series": "A free film of tetragonal (P4₂/nmc) ZrO2 with (110) faces, 6 layers of cations thick, at its crystal's own lattice, with n × (NH3 taken up) on each face of the cell", "what_changes": "the number n", "about": "These values are gathered from the members' own records, and the series may have further members that aren't given here. A pair of members is compared in the methods that have both. The methods disagree on it if two put it in opposite orders, each by more than any stated margin, and it's otherwise too close to tell if one is within that margin. Signs are counted likewise. A percentage is null where the mean size is within the margin. Agreement between methods doesn't show that they're right.", "quantities": [{"quantity": "the mean surface energy of its two faces, against free NH3 at 0 K, in J/m²", "methods_and_checks": ["Single points, in VASP unless another code is named, on r²SCAN+rVV10 structures that the learned potential PET-MAD searched, at 0 K with static nuclei. One-shot HSE06 is HSE06's energy and levels on r²SCAN+rVV10's orbitals, without self-consistency. r²SCAN+rVV10's adsorption energies of water, with no vibrations, against 10 heats measured on oxides' powders: 39% off on average (our mark is 25%), and 10 are too large in size; the changes between them are 59% off (mark 50%), and 26 of 33 go the right way. This missed our marks. r²SCAN+rVV10's adsorption energies of water and ammonia, with no vibrations, against 6 from thermal desorption off single faces of TiO2 and MgO: 24% off on average (our mark is 25%), and 5 are too large in size; the changes between them are 40% off (mark 50%), and 6 of 6 go the right way. This met our marks. r²SCAN+rVV10's surface energies with water, against 7 measured on powders: 62% off on average (our mark is 25%), and 0 are too large in size; the changes between them are 92% off (mark 50%), and 13 of 17 go the right way. This missed our marks. A search with twice the effort, from another seed, found a lower form, by over 0.02 J/m², in 3 of 34 films with an ending or moved ions that keep their phase. The largest gain was 0.09 J/m², or 8% of their mean surface energy. The records give the forms so found, but a film with no such start may have missed as much."], "members": [{"member": "n = 1", "note": "A film that we count as having left this phase is 0.62 J/m² lower in r²SCAN+rVV10. Any faces with which it leaves its phase are passed over, so its faces needn't be those that it has at other thicknesses. The bare film that its change counts from is only metastable, 0.54 J/m² over one that has left the phase, in r²SCAN+rVV10.", "r²SCAN+rVV10": 1.397, "r²SCAN": 1.266, "PBEsol": 1.154, "LDA": 1.132, "one-shot HSE06": 1.23, "HSE06": 1.226}, {"member": "n = 2", "note": "A film that we count as having left this phase is 0.61 J/m² lower in r²SCAN+rVV10. Any faces with which it leaves its phase are passed over, so its faces needn't be those that it has at other thicknesses. The bare film that its change counts from is only metastable, 0.54 J/m² over one that has left the phase, in r²SCAN+rVV10.", "r²SCAN+rVV10": 0.9, "r²SCAN": 0.893, "PBEsol": 0.732, "LDA": 0.436, "one-shot HSE06": 0.983, "HSE06": 0.978}], "agreement": {"margin": 0.02, "all methods": {"on_each_member's_sign": {"agree": 2, "disagree": 0}, "on_each_pair's_order": {"agree": 1, "disagree": 0}}, "r²SCAN against r²SCAN+rVV10": {"on_each_member's_sign": {"agree": 2, "disagree": 0}, "on_each_pair's_order": {"agree": 1, "disagree": 0}, "mean_difference": -0.069, "mean_absolute_difference_as_percent_of_the_mean_size": 6.0, "mean_absolute_difference_in_changes_between_members_as_percent_of_their_mean_size": 24.9}, "PBEsol against r²SCAN+rVV10": {"on_each_member's_sign": {"agree": 2, "disagree": 0}, "on_each_pair's_order": {"agree": 1, "disagree": 0}, "mean_difference": -0.206, "mean_absolute_difference_as_percent_of_the_mean_size": 17.9, "mean_absolute_difference_in_changes_between_members_as_percent_of_their_mean_size": 15.1}, "LDA against r²SCAN+rVV10": {"on_each_member's_sign": {"agree": 2, "disagree": 0}, "on_each_pair's_order": {"agree": 1, "disagree": 0}, "mean_difference": -0.365, "mean_absolute_difference_as_percent_of_the_mean_size": 31.7, "mean_absolute_difference_in_changes_between_members_as_percent_of_their_mean_size": 40.0}, "one-shot HSE06 against r²SCAN+rVV10": {"on_each_member's_sign": {"agree": 2, "disagree": 0}, "on_each_pair's_order": {"agree": 1, "disagree": 0}, "mean_difference": -0.042, "mean_absolute_difference_as_percent_of_the_mean_size": 10.9, "mean_absolute_difference_in_changes_between_members_as_percent_of_their_mean_size": 50.3}, "HSE06 against r²SCAN+rVV10": {"on_each_member's_sign": {"agree": 2, "disagree": 0}, "on_each_pair's_order": {"agree": 1, "disagree": 0}, "mean_difference": -0.0465, "mean_absolute_difference_as_percent_of_the_mean_size": 10.8, "mean_absolute_difference_in_changes_between_members_as_percent_of_their_mean_size": 50.1}}}, {"quantity": "the film's energy over the compound's usual crystal, against free NH3 at 0 K, in meV per cation", "methods_and_checks": ["Single points, in VASP unless another code is named, on r²SCAN+rVV10 structures that the learned potential PET-MAD searched, at 0 K with static nuclei. One-shot HSE06 is HSE06's energy and levels on r²SCAN+rVV10's orbitals, without self-consistency. r²SCAN+rVV10's adsorption energies of water, with no vibrations, against 10 heats measured on oxides' powders: 39% off on average (our mark is 25%), and 10 are too large in size; the changes between them are 59% off (mark 50%), and 26 of 33 go the right way. This missed our marks. r²SCAN+rVV10's adsorption energies of water and ammonia, with no vibrations, against 6 from thermal desorption off single faces of TiO2 and MgO: 24% off on average (our mark is 25%), and 5 are too large in size; the changes between them are 40% off (mark 50%), and 6 of 6 go the right way. This met our marks. r²SCAN+rVV10's surface energies with water, against 7 measured on powders: 62% off on average (our mark is 25%), and 0 are too large in size; the changes between them are 92% off (mark 50%), and 13 of 17 go the right way. This missed our marks. A search with twice the effort, from another seed, found a lower form, by over 0.02 J/m², in 3 of 34 films with an ending or moved ions that keep their phase. The largest gain was 0.09 J/m², or 8% of their mean surface energy. The records give the forms so found, but a film with no such start may have missed as much."], "members": [{"member": "n = 1", "note": "A film that we count as having left this phase is 0.62 J/m² lower in r²SCAN+rVV10. Any faces with which it leaves its phase are passed over, so its faces needn't be those that it has at other thicknesses. The bare film that its change counts from is only metastable, 0.54 J/m² over one that has left the phase, in r²SCAN+rVV10.", "r²SCAN+rVV10": 445.3, "r²SCAN": 428.2, "PBEsol": 396.2, "LDA": 366.2, "one-shot HSE06": 435.1, "HSE06": 432.8}, {"member": "n = 2", "note": "A film that we count as having left this phase is 0.61 J/m² lower in r²SCAN+rVV10. Any faces with which it leaves its phase are passed over, so its faces needn't be those that it has at other thicknesses. The bare film that its change counts from is only metastable, 0.54 J/m² over one that has left the phase, in r²SCAN+rVV10.", "r²SCAN+rVV10": 308.5, "r²SCAN": 325.5, "PBEsol": 280.1, "LDA": 174.6, "one-shot HSE06": 367.0, "HSE06": 364.4}], "agreement": {"margin": 3.0, "all methods": {"on_each_member's_sign": {"agree": 2, "disagree": 0}, "on_each_pair's_order": {"agree": 1, "disagree": 0}}, "r²SCAN against r²SCAN+rVV10": {"on_each_member's_sign": {"agree": 2, "disagree": 0}, "on_each_pair's_order": {"agree": 1, "disagree": 0}, "mean_difference": -0.05, "mean_absolute_difference_as_percent_of_the_mean_size": 4.5, "mean_absolute_difference_in_changes_between_members_as_percent_of_their_mean_size": 24.9}, "PBEsol against r²SCAN+rVV10": {"on_each_member's_sign": {"agree": 2, "disagree": 0}, "on_each_pair's_order": {"agree": 1, "disagree": 0}, "mean_difference": -38.8, "mean_absolute_difference_as_percent_of_the_mean_size": 10.3, "mean_absolute_difference_in_changes_between_members_as_percent_of_their_mean_size": 15.1}, "LDA against r²SCAN+rVV10": {"on_each_member's_sign": {"agree": 2, "disagree": 0}, "on_each_pair's_order": {"agree": 1, "disagree": 0}, "mean_difference": -107.0, "mean_absolute_difference_as_percent_of_the_mean_size": 28.3, "mean_absolute_difference_in_changes_between_members_as_percent_of_their_mean_size": 40.1}, "one-shot HSE06 against r²SCAN+rVV10": {"on_each_member's_sign": {"agree": 2, "disagree": 0}, "on_each_pair's_order": {"agree": 1, "disagree": 0}, "mean_difference": 24.2, "mean_absolute_difference_as_percent_of_the_mean_size": 9.1, "mean_absolute_difference_in_changes_between_members_as_percent_of_their_mean_size": 50.2}, "HSE06 against r²SCAN+rVV10": {"on_each_member's_sign": {"agree": 2, "disagree": 0}, "on_each_pair's_order": {"agree": 1, "disagree": 0}, "mean_difference": 21.7, "mean_absolute_difference_as_percent_of_the_mean_size": 9.1, "mean_absolute_difference_in_changes_between_members_as_percent_of_their_mean_size": 50.0}}}, {"quantity": "the film's gap, in eV", "methods_and_checks": ["Single points, in VASP unless another code is named, on r²SCAN+rVV10 structures that the learned potential PET-MAD searched, at 0 K with static nuclei. One-shot HSE06 is HSE06's energy and levels on r²SCAN+rVV10's orbitals, without self-consistency. The crystals' ionisation energies in HSE06, one-shot or self-consistent, against 9 from photoemission on oxides and GaN: 7% off on average (our mark is 10%), and 3 are too large in size; the changes between them are 71% off (mark 50%), and 24 of 27 go the right way. This missed our marks. A search with twice the effort, from another seed, found a lower form, by over 0.02 J/m², in 3 of 34 films with an ending or moved ions that keep their phase. The largest gain was 0.09 J/m², or 8% of their mean surface energy. The records give the forms so found, but a film with no such start may have missed as much. With hydrogen on the faces, the levels depend on which of several nearly tied arrangements is lowest. In 33 of our first 94 watered films with several forms, those within 0.1 eV of each other differed by over 0.5 eV in the vacuum's step, and by up to 1.9 eV, or 30% of an ionisation energy. One-shot gaps are wider than self-consistent ones by 10% in TiO2, 32% in CeO2, and within 5% of them in our other compounds that had both."], "members": [{"member": "n = 1", "note": "A film that we count as having left this phase is 0.62 J/m² lower in r²SCAN+rVV10. Any faces with which it leaves its phase are passed over, so its faces needn't be those that it has at other thicknesses. The bare film that its change counts from is only metastable, 0.54 J/m² over one that has left the phase, in r²SCAN+rVV10.", "r²SCAN+rVV10": 4.13, "one-shot HSE06": 5.34, "HSE06": 5.24}, {"member": "n = 2", "note": "A film that we count as having left this phase is 0.61 J/m² lower in r²SCAN+rVV10. Any faces with which it leaves its phase are passed over, so its faces needn't be those that it has at other thicknesses. The bare film that its change counts from is only metastable, 0.54 J/m² over one that has left the phase, in r²SCAN+rVV10.", "r²SCAN+rVV10": 4.23, "one-shot HSE06": 5.26, "HSE06": 4.97}], "agreement": {"margin": 0.05, "all methods": {"on_each_member's_sign": {"agree": 2, "disagree": 0}, "on_each_pair's_order": {"agree": 0, "disagree": 1}}, "one-shot HSE06 against r²SCAN+rVV10": {"on_each_member's_sign": {"agree": 2, "disagree": 0}, "on_each_pair's_order": {"agree": 0, "disagree": 1}, "mean_difference": 1.12, "mean_absolute_difference_as_percent_of_the_mean_size": 26.8, "mean_absolute_difference_in_changes_between_members_as_percent_of_their_mean_size": 180.0}, "HSE06 against r²SCAN+rVV10": {"on_each_member's_sign": {"agree": 2, "disagree": 0}, "on_each_pair's_order": {"agree": 0, "disagree": 1}, "mean_difference": 0.925, "mean_absolute_difference_as_percent_of_the_mean_size": 22.1, "mean_absolute_difference_in_changes_between_members_as_percent_of_their_mean_size": 370.0}}}, {"quantity": "the crystal's ionisation energy through the film's faces, as their mean, in eV", "methods_and_checks": ["Single points, in VASP unless another code is named, on r²SCAN+rVV10 structures that the learned potential PET-MAD searched, at 0 K with static nuclei. One-shot HSE06 is HSE06's energy and levels on r²SCAN+rVV10's orbitals, without self-consistency. The crystals' ionisation energies in HSE06, one-shot or self-consistent, against 9 from photoemission on oxides and GaN: 7% off on average (our mark is 10%), and 3 are too large in size; the changes between them are 71% off (mark 50%), and 24 of 27 go the right way. This missed our marks. A search with twice the effort, from another seed, found a lower form, by over 0.02 J/m², in 3 of 34 films with an ending or moved ions that keep their phase. The largest gain was 0.09 J/m², or 8% of their mean surface energy. The records give the forms so found, but a film with no such start may have missed as much. With hydrogen on the faces, the levels depend on which of several nearly tied arrangements is lowest. In 33 of our first 94 watered films with several forms, those within 0.1 eV of each other differed by over 0.5 eV in the vacuum's step, and by up to 1.9 eV, or 30% of an ionisation energy. One-shot gaps are wider than self-consistent ones by 10% in TiO2, 32% in CeO2, and within 5% of them in our other compounds that had both."], "members": [{"member": "n = 1", "note": "A film that we count as having left this phase is 0.62 J/m² lower in r²SCAN+rVV10. Any faces with which it leaves its phase are passed over, so its faces needn't be those that it has at other thicknesses. The bare film that its change counts from is only metastable, 0.54 J/m² over one that has left the phase, in r²SCAN+rVV10.", "r²SCAN+rVV10": 6.7, "one-shot HSE06": 7.42, "HSE06": 7.41}, {"member": "n = 2", "note": "A film that we count as having left this phase is 0.61 J/m² lower in r²SCAN+rVV10. Any faces with which it leaves its phase are passed over, so its faces needn't be those that it has at other thicknesses. The bare film that its change counts from is only metastable, 0.54 J/m² over one that has left the phase, in r²SCAN+rVV10.", "r²SCAN+rVV10": 5.47, "one-shot HSE06": 6.2, "HSE06": 6.16}], "agreement": {"margin": 0.05, "all methods": {"on_each_member's_sign": {"agree": 2, "disagree": 0}, "on_each_pair's_order": {"agree": 1, "disagree": 0}}, "one-shot HSE06 against r²SCAN+rVV10": {"on_each_member's_sign": {"agree": 2, "disagree": 0}, "on_each_pair's_order": {"agree": 1, "disagree": 0}, "mean_difference": 0.725, "mean_absolute_difference_as_percent_of_the_mean_size": 11.9, "mean_absolute_difference_in_changes_between_members_as_percent_of_their_mean_size": 0.8}, "HSE06 against r²SCAN+rVV10": {"on_each_member's_sign": {"agree": 2, "disagree": 0}, "on_each_pair's_order": {"agree": 1, "disagree": 0}, "mean_difference": 0.7, "mean_absolute_difference_as_percent_of_the_mean_size": 11.5, "mean_absolute_difference_in_changes_between_members_as_percent_of_their_mean_size": 1.6}}}, {"quantity": "the energy of the change from the bare film, against free NH3 at 0 K, in eV for each (NH3 taken up)", "methods_and_checks": ["Single points, in VASP unless another code is named, on r²SCAN+rVV10 structures that the learned potential PET-MAD searched, at 0 K with static nuclei. One-shot HSE06 is HSE06's energy and levels on r²SCAN+rVV10's orbitals, without self-consistency. r²SCAN+rVV10's adsorption energies of water, with no vibrations, against 10 heats measured on oxides' powders: 39% off on average (our mark is 25%), and 10 are too large in size; the changes between them are 59% off (mark 50%), and 26 of 33 go the right way. This missed our marks. r²SCAN+rVV10's adsorption energies of water and ammonia, with no vibrations, against 6 from thermal desorption off single faces of TiO2 and MgO: 24% off on average (our mark is 25%), and 5 are too large in size; the changes between them are 40% off (mark 50%), and 6 of 6 go the right way. This met our marks. r²SCAN+rVV10's surface energies with water, against 7 measured on powders: 62% off on average (our mark is 25%), and 0 are too large in size; the changes between them are 92% off (mark 50%), and 13 of 17 go the right way. This missed our marks. A search with twice the effort, from another seed, found a lower form, by over 0.02 J/m², in 3 of 34 films with an ending or moved ions that keep their phase. The largest gain was 0.09 J/m², or 8% of their mean surface energy. The records give the forms so found, but a film with no such start may have missed as much."], "members": [{"member": "n = 1", "note": "A film that we count as having left this phase is 0.62 J/m² lower in r²SCAN+rVV10. Any faces with which it leaves its phase are passed over, so its faces needn't be those that it has at other thicknesses. The bare film that its change counts from is only metastable, 0.54 J/m² over one that has left the phase, in r²SCAN+rVV10.", "r²SCAN+rVV10": -1.222, "r²SCAN": -1.004, "PBEsol": -1.107, "LDA": -1.685, "one-shot HSE06": -0.916, "HSE06": -0.922}, {"member": "n = 2", "note": "A film that we count as having left this phase is 0.61 J/m² lower in r²SCAN+rVV10. Any faces with which it leaves its phase are passed over, so its faces needn't be those that it has at other thicknesses. The bare film that its change counts from is only metastable, 0.54 J/m² over one that has left the phase, in r²SCAN+rVV10.", "r²SCAN+rVV10": -1.021, "r²SCAN": -0.81, "PBEsol": -0.902, "LDA": -1.417, "one-shot HSE06": -0.662, "HSE06": -0.666}], "agreement": {"margin": 0.03, "all methods": {"on_each_member's_sign": {"agree": 2, "disagree": 0}, "on_each_pair's_order": {"agree": 1, "disagree": 0}}, "r²SCAN against r²SCAN+rVV10": {"on_each_member's_sign": {"agree": 2, "disagree": 0}, "on_each_pair's_order": {"agree": 1, "disagree": 0}, "mean_difference": 0.214, "mean_absolute_difference_as_percent_of_the_mean_size": 19.1, "mean_absolute_difference_in_changes_between_members_as_percent_of_their_mean_size": 3.5}, "PBEsol against r²SCAN+rVV10": {"on_each_member's_sign": {"agree": 2, "disagree": 0}, "on_each_pair's_order": {"agree": 1, "disagree": 0}, "mean_difference": 0.117, "mean_absolute_difference_as_percent_of_the_mean_size": 10.4, "mean_absolute_difference_in_changes_between_members_as_percent_of_their_mean_size": 2.0}, "LDA against r²SCAN+rVV10": {"on_each_member's_sign": {"agree": 2, "disagree": 0}, "on_each_pair's_order": {"agree": 1, "disagree": 0}, "mean_difference": -0.43, "mean_absolute_difference_as_percent_of_the_mean_size": 38.3, "mean_absolute_difference_in_changes_between_members_as_percent_of_their_mean_size": 33.3}, "one-shot HSE06 against r²SCAN+rVV10": {"on_each_member's_sign": {"agree": 2, "disagree": 0}, "on_each_pair's_order": {"agree": 1, "disagree": 0}, "mean_difference": 0.332, "mean_absolute_difference_as_percent_of_the_mean_size": 29.6, "mean_absolute_difference_in_changes_between_members_as_percent_of_their_mean_size": 26.4}, "HSE06 against r²SCAN+rVV10": {"on_each_member's_sign": {"agree": 2, "disagree": 0}, "on_each_pair's_order": {"agree": 1, "disagree": 0}, "mean_difference": 0.327, "mean_absolute_difference_as_percent_of_the_mean_size": 29.2, "mean_absolute_difference_in_changes_between_members_as_percent_of_their_mean_size": 27.4}}}, {"quantity": "the mean surface stress, in N/m", "methods_and_checks": ["Single points, in VASP unless another code is named, on r²SCAN+rVV10 structures that the learned potential PET-MAD searched, at 0 K with static nuclei. One-shot HSE06 is HSE06's energy and levels on r²SCAN+rVV10's orbitals, without self-consistency. It hasn't been checked against measurements. A search with twice the effort, from another seed, found a lower form, by over 0.02 J/m², in 3 of 34 films with an ending or moved ions that keep their phase. The largest gain was 0.09 J/m², or 8% of their mean surface energy. The records give the forms so found, but a film with no such start may have missed as much."], "members": [{"member": "n = 1", "note": "A film that we count as having left this phase is 0.62 J/m² lower in r²SCAN+rVV10. Any faces with which it leaves its phase are passed over, so its faces needn't be those that it has at other thicknesses. The bare film that its change counts from is only metastable, 0.54 J/m² over one that has left the phase, in r²SCAN+rVV10.", "r²SCAN+rVV10": -0.14}, {"member": "n = 2", "note": "A film that we count as having left this phase is 0.61 J/m² lower in r²SCAN+rVV10. Any faces with which it leaves its phase are passed over, so its faces needn't be those that it has at other thicknesses. The bare film that its change counts from is only metastable, 0.54 J/m² over one that has left the phase, in r²SCAN+rVV10.", "r²SCAN+rVV10": -2.03}]}]}